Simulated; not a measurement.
{"formula": "BaSr5Bi4", "space_group": "C2/m", "property": "optical response and colour of a metal", "method": {"name": "r²SCAN+rVV10", "program": "dft", "known_error": "In our tests on 21 metals, its reflectance near 633 nm missed the measured one by 4 percentage points in the median, but by 19 to 28 in copper, TiN and AuAl₂, and in an earlier test by 38 in VN."}, "notes": ["The spectrum is that of independent particles, without local fields or spin–orbit coupling. The free electrons' damping isn't calculated, but taken as 0.1 eV. The transitions between bands are smeared by 0.1 eV, and their lifetimes, which would smooth peaks and dips, are left out.", "A reflectance is a flat surface's at normal incidence, and the colour is that of its mirror reflection in daylight. They and ε are means over polarisations. The film is free-standing and has that mean ε, and the sunlight is AM1.5G. The sphere is far smaller than the wavelength, and a value for a range is a mean over photon energy."], "caution": "The crystal's structure or ground state is in some doubt; see the notes after the results.", "values": {"unscreened_plasma_energy_of_free_electrons_eV": null, "polarisation_of_plasmon_and_onset": "none, as they are those of the mean ε", "lowest_plasmon_eV": null, "interband_onset_eV": null, "reflectance_percent": {"450 nm": 37, "550 nm": 37, "633 nm": 35, "650 nm": 35}, "permittivity_at_633_nm": {"ε1": 12, "ε2": 7.7}, "interband_ε2": {"0.5 eV": 1.4, "0.75 eV": 1.6, "1 eV": 2.0, "1.25 eV": 2.3, "1.5 eV": 3.8, "2 eV": 7.7, "3 eV": 12, "5 eV": 7.1}, "colour_CIELAB": {"L*": 67, "a*": -2, "b*": -1, "C*": 2}, "sunlight_absorbed_by_an_opaque_piece_percent": 66, "daylight_through_a_10_nm_film_percent": 39, "width_of_hyperbolic_range_eV": 0.0, "absorption_of_a_small_sphere_in_water_um2_per_um3": {"400 to 700 nm": 10, "700 to 1350 nm": 1.9}, "mean_interband_ε2_from_800_to_2500_nm": 2.2}, "structure": {"cell": {"a": 17.646, "b": 5.583, "c": 8.383, "beta": 90.36}, "sites": [["Ba", "2a", 0, 0, 0], ["Sr", "2c", 0, 0, 0.5], ["Sr", "4i", 0.3387, 0, 0.9857], ["Sr", "4i", 0.3403, 0, 0.5191], ["Bi", "4i", 0.1886, 0, 0.2501], ["Bi", "4i", 0.4788, 0, 0.2555]], "relaxed_in": "r²SCAN+rVV10", "starting_structure": "a calculated one from the Alexandria database"}, "ground_state": {"method": "r²SCAN+rVV10", "program": "dft", "energy_above_hull_meV_per_atom": 67, "magnetic_order": "none"}, "notes_on_the_results": {"notes": ["In this method it is a semimetal, whose few free carriers depend on how the Fermi level is smeared. Their plasma energy comes out about 0.4 eV (0.6 along c, 0.3 along b and 0.3 along a), which is too rough to count as a value, and the plasmon gets none either.", "Up to 8 eV, the mean ε₂ of the transitions between bands has a local peak of 12 at 3.1 eV. It is already over 1 at 0.3 eV, the lowest energy that is looked at, so no onset is given.", "At 633 nm, depending on the polarisation, the reflectance runs from 34 to 38%, a contrast of 5 points by the unrounded values.", "The absorption of a small sphere of it in water has no strong, clear peak between 0.5 and 5 eV, but rises to 69 μm² per μm³ by 5 eV. The sphere's plasmon needs ε₁ near −3.5 and a small ε₂.", "From 4.58 eV to 4.96 eV, ε₁ is negative for one polarisation and positive for another, and that is the widest of several such stretches. But to count as hyperbolic it has to be larger in size than ε₂ in both, and no such range is 0.05 eV wide. Within that stretch it comes nearest at 4.76 eV, where ε is −2.8 + 7.8i at 15° from c and 0.60 + 7.3i along b.", "The remaining notes are on the crystal's structure and ground state.", "The ground state's bands, in r²SCAN+rVV10, touch or overlap only slightly, and that functional can close a real gap."]}, "run_times": {"this_property": ["r²SCAN+rVV10 single point with independent-particle optics (10 atoms, 162 k-points, 199 bands, k·p interpolation between the k-points): 58 s on 16 vCPUs (AMD EPYC)."]}}